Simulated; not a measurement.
{"formula": "AuF2", "space_group": "I4/mcm", "property": "refractive index and optical absorption", "method": {"name": "r²SCAN with spin–orbit coupling, by independent particles, with the shift that would give HSE06's gap without the coupling, and without excitons, local fields or phonons", "program": "dft", "known_error": "In our tests it missed 15 measured gaps of compounds of Tl, Pb or Bi by 0.4 eV on average, mostly too low, and eight refractive indices were 4% too high."}, "notes": ["Each transition is smeared by 0.1 eV, which limits how well an onset is placed.", "The onsets share the error of HSE06's gap. In our one test on a compound with trivalent Cu, Ag or Au, the mixed-valent AgO, HSE06's gap was a few tenths of an eV narrower than the measured one, though it often overstates other metals' gaps between d levels.", "The remaining notes are on the crystal's structure and ground state.", "With spin–orbit coupling a gap in r²SCAN is usually too narrow, so it needn't be nearer the real one than the gap without."], "caution": "Some of these results are doubtful; see the notes after them.", "values": {"refractive_index_at_long_wavelengths": 2.36, "electronic_permittivity": 5.56, "refractive_index_at_589_nm": 3.64, "refractive_index_at_589_nm_by_polarisation": {"across c": 3.37, "along c": 4.15}, "birefringence_at_long_wavelengths": 0.337, "birefringence_at_589_nm": 0.777, "abbe_number": null, "onset_of_direct_absorption_at_1_per_μm_eV": 1.73, "onset_above_band_gap_eV": 0.08, "onset_of_direct_absorption_at_10_per_μm_eV": 1.96, "direct_absorption_at_589_nm_per_μm": 28, "efficiency_of_an_ideal_solar_cell_0.5_μm_thick_by_direct_absorption_percent": 27.1}, "structure": {"cell": {"a": 5.772, "c": 10.835}, "sites": [["Au", "4a", 0, 0, 0.25], ["Au", "4d", 0, 0.5, 0], ["F", "16l", 0.1706, 0.6706, 0.1276]], "relaxed_in": "r²SCAN", "starting_structure": "a calculated one from the Alexandria database"}, "ground_state": {"method": "r²SCAN", "program": "dft", "energy_above_hull_meV_per_atom": 82, "magnetic_order": "none"}, "notes_on_the_results": {"notes": ["Every transition is moved up by 1.11 eV, which without the coupling would make the least direct gap 1.97 eV, as in HSE06. The coupling narrows r²SCAN's least direct gap by 0.31 eV, to 0.55 eV, which the shift makes 1.66 eV. It narrows r²SCAN's band gap by 0.21 eV, and the same change turns the 1.86 eV in HSE06 into 1.65 eV.", "The polarisations' onsets lie close together: their spread, from where one reaches 1 per μm to where all do, is 0.06 eV.", "Up to 9 eV, the mean ε₂, smoothed by 0.1 eV, has peaks of 11 at 2.4 eV, 1.7 at 3.8 eV and 5.3 at 7.4 eV.", "Light of 589 nm lies above the direct gap, so the index there is the real part of a complex one, which we haven't tested and which can change fast with the wavelength. The mean index doesn't rise from 656 nm to 486, where it is 3.42 and 2.29, so it has no Abbe number.", "Sunlight (AM1.5G) offers 23.9 mA/cm² above the band gap of 1.65 eV, of which a film 500 nm thick on a mirror, with no reflection at its front, absorbs 21.8. With only the radiative loss of a perfect absorber with that gap, a film's efficiency would be 27.1%. That is as uncertain as the absorption near the edge.", "Without the coupling, by the same functional and shift, absorption would reach 1 per μm at 2.01 eV, which is 0.15 eV above its band gap of 1.86 eV; the spread between polarisations would be 0.09 eV; at 589 nm the absorption would be 2.9 per μm and the index 3.12; a film's efficiency would be 20.8%.", "The shift exceeds the unshifted direct gap with the coupling, so the strength of the absorption near the edge is uncertain.", "In hindsight, the test on AgO probably shows no error of HSE06's.", "The remaining notes are on the crystal's structure and ground state.", "Another structure of this formula, one built by analogy with a form of AgF₂, in space group Cmce, lies 20 meV per atom below the crystal.", "In our tests on compounds of Rh, Ir, Pd, Pt or Au with oxygen or a halogen, so narrow a gap in r²SCAN was typically 45 to 65% narrower than HSE06's, which may itself be too wide."]}, "run_times": {"this_property": ["r²SCAN single point (12 atoms, 200 k-points): 12 s on 4 vCPUs (Intel Xeon).", "HSE06 single point with band energies (12 atoms, 75 k-points, bands at 6 k-points): 37 s on 16 vCPUs (Intel Xeon).", "r²SCAN+SOC single point with band energies (12 atoms, 75 k-points, with a search for the band edges over many further k-points): 16 s on 16 vCPUs (Intel Xeon).", "r²SCAN+SOC single point with independent-particle optics (12 atoms, 147 k-points, 9,408-point k-mesh for the optics, 210 bands): 15 min on 16 vCPUs (Intel Xeon).", "r²SCAN single point with independent-particle optics (12 atoms, 147 k-points, 9,408-point k-mesh for the optics, 105 bands): 34 s on 16 vCPUs (AMD EPYC).", "r²SCAN single point with independent-particle optics (12 atoms, 200 k-points, 100-point k-mesh for the optics, 105 bands, k·p interpolation between the k-points): 33 s on 4 vCPUs (Intel Xeon).", "Together these used 4.3 vCPU-hours."]}}